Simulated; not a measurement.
{"formula": "TaPd8", "space_group": "I4/mmm", "property": "electric field gradients and quadrupole couplings", "method": {"name": "r²SCAN", "program": "our DFT code", "known_error": "In our tests on 74 crystals, 83 quadrupole couplings of various elements lay typically 10% from the measured ones, and within 25% four times in five, though small ones can be far off."}, "notes": ["The gradients are for atoms at rest. Vzz is the tensor's principal value of largest size. A coupling is the size of eQVzz/h, for the isotope's tabulated quadrupole moment Q (Stone, IAEA, INDC(NDS)-0833, 2021). A site's number counts its element's sites in the structure's order.", "Spin–orbit coupling is left out, which can move the gradients at and beside Ta. In our tests it moved some heavy elements' by next to nothing, and Bi's in Bi₂Se₃ by over half."], "caution": "Some of these results are doubtful; see the notes after them.", "values": {"sites": {"Ta": {"Vzz_1e21_V_per_m2": -1.68, "asymmetry": 0.0, "isotope": "181Ta", "quadrupole_coupling_size_MHz": 129, "highest_NQR_line_MHz": 27.5}, "Pd1": {"Vzz_1e21_V_per_m2": -5.71, "asymmetry": 0.11, "Vzz_axis": "at right angles to c", "isotope": "105Pd", "quadrupole_coupling_size_MHz": 91.1, "highest_NQR_line_MHz": 27.3}, "Pd2": {"Vzz_1e21_V_per_m2": 6.52, "asymmetry": 0.13, "Vzz_axis": "at right angles to c (along its bonds to Pd and Ta)", "isotope": "105Pd", "quadrupole_coupling_size_MHz": 104, "highest_NQR_line_MHz": 31.1}}}, "structure": {"cell": {"a": 8.293, "c": 3.933}, "sites": [["Ta", "2a", 0, 0, 0], ["Pd", "8h", 0.3366, 0.3366, 0], ["Pd", "8i", 0.329, 0, 0]], "relaxed_in": "r²SCAN", "starting_structure": "a calculated one from the Open Quantum Materials Database"}, "ground_state": {"method": "r²SCAN", "program": "our DFT code", "energy_above_hull_meV_per_atom": 0, "magnetic_order": "none"}, "notes_on_the_results": {"notes": ["By Löwdin's projections, Pd1's d orbitals hold 9.28 electrons, and dxy + dx²−y² − (dxz + dyz)/2 − dz² is −0.05, with z along the axis of Vzz; Pd2's d orbitals hold 9.31 electrons, and dxy + dx²−y² − (dxz + dyz)/2 − dz² is +0.09, with z along the axis of Vzz. These counts move charge from anions to cations, so they compare only between sites with like neighbours, and to about 0.03 electron. A positive imbalance makes Vzz more positive, but uneven p orbitals, which aren't counted, often outweigh it.", "The gradient at Pd1 and Pd2 is what is left of large parts that cancel. In our repeats of gradients over 0.3 × 10²¹ V/m² that passed our other checks, our DFT code's and VASP's sizes differed by over a quarter at 3 of 36 sites of Pd and 12 of 55 of Pt.", "At Ta, a coarser mesh of k-points may change the gradient by up to a quarter, or by 0.04 × 10²¹ V/m² where it is small."]}, "run_times": {"this_property": ["Our DFT code, r²SCAN single point with electric field gradients (9 atoms, 3,000 k-points): 15 s on 16 vCPUs (AMD EPYC).", "Our DFT code, r²SCAN single point with electric field gradients (9 atoms, 1,440 k-points): 31 s on 4 vCPUs (AMD EPYC).", "Our DFT code, r²SCAN single point (9 atoms, 648 k-points): 28 s on 4 vCPUs (AMD EPYC).", "Together these used 7.9 vCPU-minutes."]}}